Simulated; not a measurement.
{"formula": "Pd3PtAu4", "space_group": "I4/mmm", "property": "relaxed structure and formation energy", "method": {"name": "r²SCAN", "program": "our DFT code", "known_error": "On alloys and other crystals with few anions or none in our tests, it missed measured formation enthalpies by 0.05 eV per atom and volumes by 1.5% on average. Its competing phases and elements may have used any of our builds. Put on one zero, their energies agreed within 0.13 meV per atom in nine of ten, but about one magnetic run in fifty ended in another state."}, "notes": ["A learned potential took the relaxation's first steps, and DFT finished it. No distortion of lower symmetry was looked for, except any that an order of spins or orbitals brings, so the crystal may be unstable against one.", "The values with spin–orbit coupling rest on a further run, with no atom moved. All the others leave it out. In our tests on six compounds, our DFT code and VASP differed by 0.01 eV per atom on average in the coupling's effect on the formation energy.", "The hull is built from a list of measured and predicted phases of these elements, in the same method. Most of those were relaxed by a learned potential and then loosely by DFT, which in a few left the potential's cell as it was.", "In our tests the cohesive energies of 22 transition metals missed by 0.4 eV per atom on average, and a compound carries its elements' errors in proportion.", "The states at the Fermi level are averaged over about 0.1 eV.", "A label such as Pd1 counts that element's sites, in the structure's order.", "The formation energy is relative to fcc Pd (ferromagnetic in r²SCAN, unlike the real metal; the moments lower that metal by about 10 meV per Pd atom), fcc Pt and fcc Au.", "Our list of phases has no other structure of this formula, so none was compared."], "values": {"formation_energy_eV_per_atom": -0.053, "energy_above_hull_meV_per_atom": 43, "cohesive_energy_eV_per_atom": 4.01, "band_gap_eV": 0.0, "states_at_fermi_level_per_eV_per_atom": 0.52, "unenhanced_sommerfeld_coefficient_mJ_per_K2_per_mol_of_atoms": 1.23, "density_g_per_cm3": 16.69, "volume_Å3_per_atom": 16.2, "magnetic_order": "none", "formation_energy_with_spin_orbit_eV_per_atom": -0.064, "band_gap_with_spin_orbit_eV": 0.0, "states_at_fermi_level_with_spin_orbit_per_eV_per_atom": 0.59, "dimensions_of_bonding": 3, "is_polar": false, "nearest_neighbours_Å": {"Pd–Au": 2.83, "Pd–Pt": 2.84}, "neighbours": {"Pd1": "4 Pt at 2.84 Å and 8 Au at 2.85 Å [cuboctahedron]", "Pd2": "8 Au (4 at 2.83 and 4 at 2.84 Å) and 4 Pd at 2.84 Å [cuboctahedron]", "Pt": "4 Pd at 2.84 Å and 8 Au at 2.85 Å [cuboctahedron]", "Au": "6 Pd (2 at 2.83, 2 at 2.84 and 2 at 2.85 Å), 4 Au at 2.84 Å and 2 Pt at 2.85 Å [cuboctahedron]"}, "lowest_mixture_of_other_formulas": [{"formula": "Pd4Au7", "space_group": "P-1", "share_of_atoms": 0.458, "formation_energy_eV_per_atom": -0.107, "structure_is_by_analogy": true}, {"formula": "PdAu", "space_group": "I4_1/amd", "share_of_atoms": 0.417, "formation_energy_eV_per_atom": -0.111, "structure_is_from": "our own calculations"}, {"formula": "Pt", "share_of_atoms": 0.125}], "energy_above_that_mixture_meV_per_atom": 43}, "structure": {"cell": {"a": 4.01, "c": 16.112}, "sites": [["Pd", "2a", 0, 0, 0], ["Pd", "4e", 0, 0, 0.2503], ["Pt", "2b", 0, 0, 0.5], ["Au", "8g", 0, 0.5, 0.1255]], "relaxed_in": "r²SCAN", "before_relaxation": {"source": "a calculated one from the Alexandria database", "space_group": "I4/mmm", "cell": {"a": 4.048, "c": 16.276}, "sites": [["Pd", "2a", 0, 0, 0], ["Pd", "4e", 0, 0, 0.2502], ["Pt", "2b", 0, 0, 0.5], ["Au", "8g", 0, 0.5, 0.1254]]}}, "notes_on_the_results": {"notes": ["No lower state came from starting with parallel or opposed spins."]}, "run_times": {"relaxation_and_ground_state": ["The learned potential PET-MAD, first guess at the structure, which DFT may not use (8 atoms): 11 s on 4 vCPUs (AMD EPYC).", "Our DFT code, r²SCAN single point, 8 runs: from 6 s (8 atoms, 288 k-points, light settings) to 21 s (16 atoms, 144 k-points, spin-polarised, light settings) on 4 vCPUs, summing to 85 s.", "Our DFT code, r²SCAN single point, 2 runs (16 atoms, 144 k-points, spin-polarised, light settings): 13 s each on 16 vCPUs.", "Our DFT code, r²SCAN relaxation (8 atoms, 400 k-points, 6 steps): 30 s on 4 vCPUs (Intel Xeon).", "Our DFT code, r²SCAN single point with band energies (8 atoms, 400 k-points, bands at 157 k-points): 34 s on 4 vCPUs (Intel Xeon).", "Our DFT code, r²SCAN single point with density of states (8 atoms, 147 k-points, 1,176-point k-mesh for the density of states): 12 s on 4 vCPUs (AMD EPYC).", "Our DFT code, r²SCAN+SOC single point with density of states (8 atoms, 147 k-points, 1,176-point k-mesh for the density of states): 14 s on 16 vCPUs (AMD EPYC).", "Together these used 22 vCPU-minutes."]}}